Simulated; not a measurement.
{"formula": "Na3NpO4(OH)2·2H2O", "space_group": "P2_1/c", "property": "effective masses", "method": {"name": "r²SCAN without spin–orbit coupling or phonons, as the bare bands' conductivity masses, averaged over each edge's carriers at 300 K", "program": "The DFT code and BoltzTraP2 26.3.1"}, "notes": ["A carrier's mass is the harmonic mean over directions.", "The distance to the next band is the least at one k-point, among the states within 0.1 eV of the edge.", "A density-of-states mass gives the effective density of states at 300 K, and can lie under the conductivity mass where a band isn't parabolic.", "Values are capped at 50 mₑ. A heavier mass is only rough, and the interpolation's noise can make it far too light.", "In reality an actinide's 5f bands are much changed by spin–orbit coupling and by correlation, which are left out, so the figures for any edge that is made of them are only a rough guide.", "Coordinates of k are in the reciprocal axes of the conventional cell.", "The remaining notes are on the crystal's structure and ground state.", "Where empty 5f levels set the gap, that in r²SCAN can be far narrower than a hybrid functional's, and we haven't tested it against measurement.", "With spin–orbit coupling a gap in r²SCAN is usually too narrow, so it needn't be nearer the real one than the gap without."], "caution": "Some of these results are doubtful; see the notes after them.", "values": {"electron_mass_mₑ": "over 50", "electron_masses_by_direction_mₑ": {"along b": "over 50", "along c": "over 50", "normal to the bc plane": "over 50"}, "electron_density_of_states_mass_mₑ": "over 50", "conduction_bottom_at": "zone-boundary point k = (0, 0.5, 0.5)", "distance_to_the_next_conduction_band_eV": 0.0, "hole_mass_mₑ": 5.7, "hole_masses_by_direction_mₑ": {"along b": 4.3, "at 11° from the normal to the ab plane": 5.0, "at 11° from a": 11}, "hole_density_of_states_mass_mₑ": 5.0, "effective_density_of_valence_states_at_300_K_per_cm3": 2.8e+20, "valence_top_at": "zone-boundary point k = (0.5, 0, 0)", "distance_to_the_next_valence_band_eV": 0.08}, "structure": {"cell": {"a": 7.804, "b": 7.725, "c": 6.798, "beta": 113}, "sites": [["Na", "2a", 0, 0, 0], ["Na", "4e", 0.3599, 0.1779, 0.9035], ["Np", "2c", 0, 0, 0.5], ["O", "4e", 0.1231, 0.2154, 0.5424], ["O", "4e", 0.158, 0.561, 0.2832], ["O", "4e", 0.2258, 0.5914, 0.8725], ["O", "4e", 0.474, 0.0526, 0.2484], ["H", "4e", 0.2098, 0.7152, 0.8406], ["H", "4e", 0.3807, -0.008, 0.2913], ["H", "4e", 0.4121, 0.5669, 0.1202]], "relaxed_in": "r²SCAN", "starting_structure": "a measured one from the Crystallography Open Database"}, "ground_state": {"method": "r²SCAN", "program": "dft", "energy_above_hull_meV_per_atom": 5, "magnetic_order": "none"}, "notes_on_the_results": {"notes": ["The conduction band comes within 0.02 eV of its bottom at the zone-boundary point k = (0.5, 0, 0) too.", "Electrons, whose edge lies at the zone-boundary point k = (0, 0.5, 0.5): 3000 mₑ along b, 14000 along c and over 100000 normal to the bc plane, with a harmonic mean of 7300. Their band comes within 0.02 eV of that edge at the zone-boundary point k = (0.5, 0, 0), where the gap counts as direct. Their density-of-states mass, with all bands and valleys, is 53 mₑ. Two bands meet at the edge.", "The gap of these bands, 1.72 eV, is well under HSE06's with spin–orbit coupling, 3.23, so their edges may be other states than the real ones, or have other shapes."], "on_the_method": {"known_error": "We have no test on bands as narrow as its electrons' and holes', whose masses depend strongly on the functional, and whose real carriers often hop as small polarons."}}, "run_times": {"this_property": ["r²SCAN single point with band energies, 5 runs (36 atoms, 24 k-points): from 15 s (bands at 48 k-points) to 50 s (bands at 320 k-points) on 16 vCPUs (AMD EPYC), summing to 2.7 min.", "BoltzTraP2, band interpolation and Boltzmann transport (36 atoms, 8 bands, 342 irreducible k-points): 6 s on 4 vCPUs (AMD EPYC).", "Together these used 44 vCPU-minutes."]}}